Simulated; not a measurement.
{"formula": "Tl4SiS4", "space_group": "Cc", "property": "point defect", "of": {"defect": "N on S's site", "site": ["S", "4a", 0.4693, 0.0641, 0.6211]}, "method": {"name": "r²SCAN+rVV10 supercell at one k-point, searched from several starting structures in PBEsol, corrected for its size, and set against HSE06's band edges", "program": "VASP 6.6.1, with our DFT code for the band edges and the permittivity, and pydefect 0.10.1 for the correction", "known_error": "Twenty-four acceptors' levels were 0.26 eV from measured ones on average, and mostly too deep; formation energies were 0.5 eV off for Schottky and Frenkel pairs, nearly all in halides, and a like calculation of neutral oxygen vacancies was 0.8 eV off."}, "notes": ["Charges from +1 to −3 were calculated, in a supercell of 54 atoms whose images lie 11.2 Å apart. There, at one mean-value k-point, away from Γ, VASP relaxed 19 defect structures with PBEsol, and then, with r²SCAN+rVV10, the best at each charge that the defect held. A relaxation stops, often at its first step in the second functional, once it is predicted to gain under 4 meV more in the first or 8 meV in the second, and that gain is counted. One that runs out of steps may have up to 50 meV left. The size correction (after Kumagai and Oba) uses a static permittivity of 20 to 35 by axis. Of three sites it is on the one that is lowest at a charge of −1, by 0.07 and 0.09 eV in PBEsol. Its other charges were started only there, and on another site its levels may differ. Of the four sites that S has, only three were calculated.", "N₂ is taken as no richer than at 1000 K and 1 bar, and all else is at 0 K.", "Only the nearest neighbours are listed, so longer bonds may be left out. In such a compound of Tl, HSE06's gap may be too wide as well as too narrow, and the levels' depths err with it. The edges' error also passes into the formation energies of charged states, and of those with a shallow or localised carrier.", "The remaining notes are on the crystal's structure and ground state.", "The gap in r²SCAN+rVV10 is typically 20 to 30% too narrow, by our tests.", "With spin–orbit coupling a gap in r²SCAN+rVV10 is usually too narrow, so it needn't be nearer the real one than the gap without."], "caution": "Some of these results are doubtful; see the notes after them.", "values": {"host_band_gap_eV": 2.44, "stable_charges": [1, -1], "further_charges_may_be_stable": true, "transition_levels": [{"charges": "+1/-1", "above_valence_band_eV": 0.49, "below_conduction_band_eV": 1.95}], "formation_energy_with_fermi_level_at_valence_band_top_eV": {"+1": 2.63, "-1": 3.62, "-2": 6.15, "-3": 8.54}, "formation_energy_with_fermi_level_in_mid_gap_eV": 2.4, "growth_for_these_energies": {"favours_the_defect": "most", "chemical_potentials_from_elements_at_0_K_eV": {"N": -1.03, "S": -0.68}, "in_equilibrium_with": ["N₂ gas at 1000 K and 1 bar", "solid Tl₂S from the Materials Project", "solid Si₃N₄ from the Materials Project"]}}, "structure": {"cell": {"a": 12.526, "b": 11.184, "c": 7.513, "beta": 112.79}, "sites": [["Tl", "4a", 0, -0.0022, 0], ["Tl", "4a", 0.0902, 0.2909, 0.4738], ["Tl", "4a", 0.1625, 0.374, 0.9953], ["Tl", "4a", 0.2967, 0.1133, 0.9042], ["Si", "4a", 0.3731, 0.2102, 0.4487], ["S", "4a", 0.2066, 0.1475, 0.2644], ["S", "4a", 0.3523, 0.3484, 0.6271], ["S", "4a", 0.456, 0.2779, 0.2709], ["S", "4a", 0.4693, 0.0641, 0.6211]], "relaxed_in": "r²SCAN+rVV10", "starting_structure": "a calculated one from the Materials Project"}, "ground_state": {"method": "r²SCAN+rVV10", "program": "our DFT code", "energy_above_hull_meV_per_atom": 0, "magnetic_order": "none"}, "notes_on_the_results": {"notes": ["Aligned by the mean electrostatic potential, HSE06's valence-band top lies 0.21 eV below r²SCAN+rVV10's, and its conduction-band bottom 0.12 eV above r²SCAN+rVV10's, whose gap is 2.11 eV with the supercell's settings. These values leave out spin–orbit coupling, which narrows the ground state's gap by 0.27 eV. Unless it is said below, a deep level stays put while those edges move, so its depth changes by that edge's shift.", "The level (+1/−1) is where those two charges cross, but the charge 0 may be stable between them, since its hole might trap itself in so polar a crystal, and no distortion that would trap it was calculated. The charge of +1 may not be stable at all, since the state at a charge of 0 may lie lower.", "At a charge of −1, it has 1 Si at 1.69 Å, where S had 1 Si at 2.14 Å, and lies 0.5 Å off the site. At a charge of +1, it has 1 Si at 1.73 Å, where S had 1 Si at 2.14 Å, and lies 0.4 Å off the site, and one Tl atom has moved 1.6 Å towards the defect's site.", "At a charge of −3 it or the atoms near it can rearrange, but the best such structure that was found misses being stable by 0.04 eV where it comes nearest: it has 1 Si at 1.69 Å, where S had 1 Si at 2.14 Å, and lies 0.7 Å off the site, and 3 Tl atoms have moved 0.7 to 0.9 Å towards the defect's site.", "Not every starting structure settled in the search for a distortion that traps a hole at a charge of −3, so a lower state at a charge of −2 may have been missed.", "These further numbers aren't settled. A state at a charge of 0 isn't counted, since a carrier might trap itself more deeply. If it is counted, then by r²SCAN+rVV10's own states, at +1, 0, −1, −2 and −3, the metastable (0/−1) lies 0.46 eV above the valence-band top."]}, "run_times": {"this_property": ["Our DFT code, r²SCAN single point (18 atoms, 24 k-points): 22 s on 4 vCPUs (AMD EPYC).", "Our DFT code, r²SCAN single point (18 atoms, 80 k-points): 15 s on 16 vCPUs (AMD EPYC).", "Our DFT code, r²SCAN single point with band energies, 3 runs (18 atoms, 24 k-points): from 13 s (bands at 27 k-points) to 25 s (bands at 68 k-points) on 16 vCPUs (AMD EPYC), summing to 58 s.", "Our DFT code, HSE06 single point with band energies (18 atoms, 3×3×3 k-mesh, bands at 3 k-points): 2.0 min on 16 vCPUs (AMD EPYC).", "Our DFT code, r²SCAN single point with band energies (18 atoms, 36 k-points, bands at 4 k-points): 28 s on 4 vCPUs (Intel Xeon).", "Our DFT code, r²SCAN DFPT Γ-point phonons, permittivity and Born charges with their ground state (18 atoms, 36 k-points, further k-points of its own for the field's response): 93 s on 16 vCPUs (Intel Xeon).", "Our DFT code, r²SCAN DFPT Γ-point phonons with their ground state (18 atoms, 120 k-points): 92 s on 16 vCPUs (AMD EPYC).", "pydefect, finite-size charge corrections, 20 runs: 2 to 4 s each on 4 vCPUs, summing to 48 s.", "Its runs, timed or not, include those on the perfect crystal, and any on an element, but not those behind its hull of competing phases."]}}